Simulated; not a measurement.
{"formula": "Hg", "space_group": "Im-3m", "property": "orbital make-up of the electronic states", "method": {"name": "r²SCAN, with Löwdin's projections of the states", "program": "our DFT code", "known_error": "In our tests on 61 crystals, our DFT code and VASP agreed within 0.05 eV on a centre and 1 point on a share nine times in ten, but another choice of orbitals often changes a share by 10 to 60% of itself, and typically moves a centre by 0.1 eV, or by 0.3 for an early metal's d and 0.7 for a metal's p."}, "notes": ["Our DFT code projects the states on free atoms' orbitals, made orthogonal by Löwdin's method, and our own script averages over energy, so counts and shares are approximate.", "A shell's centre is the mean energy of the middle 80% of its filled states, over all its element's atoms, and its marks are the means around their 10% and 90% points. Its count includes its share of the bonds, so a formally empty shell has one too.", "Energies are from the Fermi level, and states are counted down to −17 eV. A shell may have gaps between its marks, so its centre is a mean and needn't be a level. Weight in a distant band can pull a mark far out, and the centre too.", "Densities of states are of both spins, and are converged to about 5%, except beside narrow peaks and in dips. Those at the Fermi level are averaged over about 0.1 eV, so beside a steep edge they take in its tail.", "These states are calculated without spin–orbit coupling, which would split Hg 5d."], "caution": "Some of these results are doubtful; see the notes after them.", "values": {"filled_shells": {"Hg 5d": {"electrons_per_atom": 10.0, "centre_eV": -6.82, "lower_mark_eV": -7.5, "upper_mark_eV": -6.2}}, "states_at_the_fermi_level_per_eV_per_atom": 0.19, "mean_states_per_eV_per_atom_in_ranges_from_the_fermi_level": {"−1.5 to 0 eV": 0.26, "−0.3 to 0 eV": 0.17, "0 to 0.3 eV": 0.2, "0 to 1.5 eV": 0.28}, "shares_at_the_fermi_level_percent": {"Hg 5d": 1, "the rest": 99}, "states_at_the_fermi_level_per_eV_per_atom_of_its_element": {"Hg 5d": 0.002}}, "structure": {"cell": {"a": 3.78}, "sites": [["Hg", "2a", 0, 0, 0]], "relaxed_in": "r²SCAN", "starting_structure": "a calculated one from the Materials Project"}, "ground_state": {"method": "r²SCAN", "program": "our DFT code", "energy_above_hull_meV_per_atom": 0, "magnetic_order": "none"}, "notes_on_the_results": {"notes": ["Within 1.5 eV of the Fermi level the density of states, per eV and atom and averaged over about 0.1 eV, is highest (0.59) at the lower end of that range. Within 1.5 eV of the Fermi level it is lowest (0.14) at −0.60 eV.", "The rest of the states lies in shells that aren't named, such as most elements' outer s, or in no orbital, as between the atoms. At the Fermi level it is so large that the named shells are a poor description. Most metals' empty p shells aren't projected on, so their neighbours' counts and shares take in part of that weight.", "The remaining notes are on the crystal's structure and ground state.", "The crystal's relaxation began in space group P-1 with 3 atoms in the primitive cell, and ended within 0.03 Å of the higher symmetry of space group Im-3m."]}, "run_times": {"this_property": ["Our DFT code, r²SCAN single point with density of states (1 atom, 13×13×13 k-mesh, 24×24×24 k-mesh for the density of states): 3 s on 4 vCPUs (AMD EPYC)."]}}